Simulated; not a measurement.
{"formula": "CsInNbCl6", "space_group": "C2/c", "property": "electric field gradients and quadrupole couplings", "method": {"name": "r²SCAN+rVV10", "program": "dft", "known_error": "In our tests on 74 crystals, none a known magnet or with a U, 83 quadrupole couplings lay typically 10% from the measured ones, but small ones can be far off, and in four salts with nearly degenerate d orbitals Fe's Mössbauer splittings were mostly 1.6 to 3 times too large."}, "notes": ["The gradients are for atoms at rest. Vzz is the tensor's principal value of largest size. A coupling is the size of eQVzz/h, for the isotope's tabulated quadrupole moment Q (Stone, IAEA, INDC(NDS)-0833, 2021). A site's number counts its element's sites in the structure's order.", "Spin–orbit coupling is left out, which can move the gradients at and beside In. In our tests it moved some heavy elements' by next to nothing, and Bi's in Bi₂Se₃ by over half.", "The gradients are those of the magnetic state, whose order, uneven filling of the orbitals or slight distortion can give a site a gradient or an asymmetry that the structure's symmetry forbids. Where it makes a site's atoms differ, the largest is given. An NQR line leaves out the hyperfine field of that order, which would split it.", "The remaining notes are on the crystal's structure and ground state.", "Without a U, the gap in r²SCAN+rVV10 of a compound with moments on an open d shell can be several times too narrow.", "r²SCAN+rVV10 can choose the wrong magnetic order, or give one to a crystal that really has none."], "caution": "Some of these results are doubtful; see the notes after them.", "values": {"sites": {"Cs": {"Vzz_1e21_V_per_m2": 9.02, "asymmetry": 0.4, "isotope": "133Cs", "quadrupole_coupling_size_MHz": 0.748, "highest_NQR_line_MHz": 0.158}, "In": {"Vzz_1e21_V_per_m2": -6.44, "asymmetry": 0.91, "isotope": "115In", "quadrupole_coupling_size_MHz": 120, "highest_NQR_line_MHz": 18.6}, "Nb": {"Vzz_1e21_V_per_m2": 11.1, "asymmetry": 0.18, "isotope": "93Nb", "quadrupole_coupling_size_MHz": 85.9, "highest_NQR_line_MHz": 14.3}, "Cl1": {"Vzz_1e21_V_per_m2": 6.75, "asymmetry": 0.56, "Vzz_axis": "towards a neighbouring Nb", "isotope": "35Cl", "quadrupole_coupling_size_MHz": 13.3, "highest_NQR_line_MHz": 7.01}, "Cl2": {"Vzz_1e21_V_per_m2": 6.39, "asymmetry": 0.37, "Vzz_axis": "towards a neighbouring Nb", "isotope": "35Cl", "quadrupole_coupling_size_MHz": 12.6, "highest_NQR_line_MHz": 6.46}, "Cl3": {"Vzz_1e21_V_per_m2": 7.98, "asymmetry": 0.94, "Vzz_axis": "towards a neighbouring Nb", "isotope": "35Cl", "quadrupole_coupling_size_MHz": 15.8, "highest_NQR_line_MHz": 8.96}}}, "structure": {"cell": {"a": 8.4, "b": 10.642, "c": 12.867, "beta": 95.97}, "sites": [["Cs", "4a", 0, 0, 0], ["In", "4e", 0, 0.2708, 0.25], ["Nb", "4e", 0, 0.6561, 0.25], ["Cl", "8f", 0.1486, 0.4882, 0.3464], ["Cl", "8f", 0.1717, 0.3358, 0.6133], ["Cl", "8f", 0.1814, 0.1924, 0.8435]], "relaxed_in": "r²SCAN+rVV10", "starting_structure": "a calculated one from the Alexandria database"}, "ground_state": {"method": "r²SCAN+rVV10", "program": "dft", "energy_above_hull_meV_per_atom": 119, "magnetic_order": "ferromagnetic", "kind_of_order_is_decided_in_this_method": false}, "notes_on_the_results": {"notes": ["By Löwdin's projections, Cl1's p orbital along the axis of Vzz holds 1.72 electrons, and the two across it 1.83 each on average; Cl2's p orbital along the axis of Vzz holds 1.71 electrons, and the two across it 1.82 each on average; Cl3's p orbital along the axis of Vzz holds 1.72 electrons, and the two across it 1.84 each on average. These counts move charge from anions to cations, so they compare only between sites with like neighbours, and to about 0.03 electron. In our tests an imbalance of under 0.2 electron followed the gradient poorly.", "Where the asymmetry is near 1, Vzz's sign and axis say little.", "The remaining notes are on the crystal's structure and ground state.", "The crystal's relaxation moved far from the starting structure.", "The crystal's relaxation began in space group P-31c with 18 atoms in the primitive cell, and didn't keep that symmetry.", "The magnetic order is undecided, since the lowest states are too close to rank with confidence."]}, "run_times": {"this_property": ["r²SCAN+rVV10 single point with electric field gradients (18 atoms, 72 k-points, spin-polarised): 50 s on 16 vCPUs (Intel Xeon).", "r²SCAN+rVV10 single point (18 atoms, 72 k-points, spin-polarised): 27 s on 16 vCPUs (AMD EPYC).", "Together these used 21 vCPU-minutes."]}}